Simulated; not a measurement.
{"about": "The threshold displacement energy is the least kinetic energy that one atom of a crystal has to be given for a defect to be left behind. It decides which ions and electrons damage the crystal in plasma etching, ion implantation and electron microscopy, and it depends strongly on the direction of the kick.", "case": "Ga, bonded to 4 N, in GaN (wurtzite structure), kicked in one direction (about 3° off [1 1 −2 0], 33° from pointing at a bonded neighbour)", "series": ["Displacing Ga, bonded to 4 N, in GaN (wurtzite structure), as the kick's direction (indexed in hexagonal axes) changes", "Displacing an atom A, bonded to 4 X, in crystals AX of the wurtzite structure, with the kick's direction fixed (about 3° off [1 1 −2 0], 33° from pointing at a bonded neighbour), as the crystal changes"], "method": "Born–Oppenheimer molecular dynamics in r²SCAN, in VASP (plane waves to 400 eV, the PAW files Ga_d_GW, N_GW_new, the Γ point alone, no spin, and Gaussian smearing of 0.1 eV), in a cell of 192 atoms at the lattice constants of r²SCAN. One atom of the relaxed crystal is given the kick, and our own velocity Verlet integrator moves the atoms on VASP's forces. Friction on the half of the atoms that lie farthest from the kick stands in for the rest of the crystal. A trajectory ends once every atom is back on a site of its own element, though not necessarily its first one, or once the damage has stopped changing. What is left is then relaxed, and counts as damage if an atom is still out of place and the cell lies over 0.5 eV above the perfect one. The kick is raised in strides of 20%, or more while no atom gets far, and the first stride that leaves damage is halved. Where an atom first went over 1.8 bonds and came back, at under two thirds of the threshold, the kicks 9.5% on either side are tried too.", "limits": "The nuclei are classical and start at rest, with no thermal or zero-point motion, which would blur the threshold. The electrons stay in their lowest state without spin, so excited states and doping play no part. The cell as a whole is neutral, though a vacancy and an interstitial in it can take opposite charges. Damage counts as lasting if it's still there at the end, however small the barrier to its healing, so much of it may not survive at room temperature. A stronger kick doesn't always leave more damage, and a narrow window of damage can be missed between the kicks that were tried, or below them.", "tests_of_the_method": "The cell's size, the friction and the rules for ending a trajectory were tested without DFT, on 180 thresholds in eight classical models of Si, diamond, SiC, GaN, CdTe, quartz and MgO, against longer runs in cells of about 4,000 atoms with no friction, and with the damage relaxed in both. Of the thresholds for any damage, 60% were the same and 86% within 20%, but 8% differed by over a factor of 1.5, and those for a vacancy and an interstitial did about as well. In the same models a search in steps of 9.5% found a lower window of damage in a tenth of the cases, a median 30% lower. The PAW files' errors at short range are from two free atoms' energy in r²SCAN, in VASP at 400 eV, less that with all electrons, in PySCF. Of 24 relaxed vacancy–interstitial pairs that were drawn at random (in Al2O3, AlN, GaAs, Ge, MgO, Si3N4, SiC, SiGe, SiO2), and run for 0.5 ps at about 250 K, 24 lasted. ", "lab_check": "In tetrahedral semiconductors this method passed its check against measurements. It sets r²SCAN's least threshold for a vacancy and an interstitial, over 10 to 16 directions, against one study's least threshold for each atom, as measured by irradiation with electrons: Si in Si, 10.4 against 12.9 eV (−19%, Loferski and Rappaport, Phys. Rev. 111, 432 (1958)); Ge in Ge, 9.52 against 14.5 eV (−34%, Loferski and Rappaport, Phys. Rev. 111, 432 (1958)); C in diamond, 31.1 against 35 eV (−11%, Phys. Rev. B 14, 3690 (1976)); C in SiC (3C), 18 against 21 eV (−14%, Limoge, C. R. Physique 9, 370 (2008)); As in GaAs, 10.4 against 10 eV (+4%, Barry et al., IEEE Trans. Nucl. Sci. 37, 1726 (1990)); P in InP, 10.4 against 8 eV (+30%, Massarani and Bourgoin, Phys. Rev. B 34, 2470 (1986)); Ga in GaN, 23.7 against 19 eV (+25%, IEEE Trans. Nucl. Sci. (2002)). The median error is 19%, against a pass mark of 25%. Of the 13 pairs whose measured values differ by a factor of 1.5 or more, 11 are in the right order, against a mark of 80%, and the error in their log ratios is 32% of those ratios' size, against a mark of 50%. Our rule for an empty site was changed after InP's first results had been seen. That is 7 of the 14 atoms that were planned, and the rest were left out for their cost and their little use in chips. Indium in InP wasn't among them, as its two measurements disagree (3 to 4 eV, and 6.7), but our 10.4 eV is at least 55% over both, and with 6.7 the pairs' order would just miss its mark. Our damage may be among any element and has to last only a picosecond or less, whereas a measurement is put down to one element, and sees only defects that last far longer.", "crystal_in_r²SCAN": {"name": "GaN (wurtzite structure)", "axes_in_which_directions_are_indexed_Å": {"a": [3.188, 0.0, 0.0], "b": [-1.594, 2.761, 0.0], "c": [0.0, 0.0, 5.192]}, "volume_per_atom_Å³": 11.42, "masses_Da": {"Ga": 69.72, "N": 14.01}, "shortest_distance_between_the_supercell's_images_Å": 14.1, "the_struck_atom's_bonds_Å": {"N": [1.95, 1.95, 1.95, 1.96]}, "the_struck_atom's_Bader_charge": 1.6, "mean_Bader_charges": {"Ga": 1.6, "N": -1.6}}, "direction": {"name": "about 3° off [1 1 −2 0], 33° from pointing at a bonded neighbour", "unit_vector": [0.454, 0.891, -0.002], "atoms_near_its_line": [{"element": "N", "ahead_Å": 1.64, "aside_Å": 1.05}, {"element": "Ga", "ahead_Å": 3.19, "aside_Å": 0.17}, {"element": "N", "ahead_Å": 4.83, "aside_Å": 0.92}]}, "threshold_displacement_energy_in_r²SCAN": {"for_any_lasting_damage": {"eV": 70.8, "between_eV": [67.5, 74.0]}, "for_a_vacancy_and_an_interstitial": {"eV": 70.8, "between_eV": [67.5, 74.0]}, "about": "Each is the middle of the two kicks that it lies between. The second needs an empty site: one that is left over when as many sites as possible are each given an atom of their own, within 0.8 of their shortest bond, or 0.65 for an atom of another element that has a nearer site. The second is usually sought up to three times the first, or 153 eV. The first also counts switched bonds and swapped atoms, if they cost over 0.5 eV. Either counts damage among any of the crystal's elements, and not only the struck one."}, "kicks_tried_in_r²SCAN": [{"kick_eV": 11.9, "outcome": "no damage: the crystal healed", "farthest_move_of_the_struck_atom_Å": 1.51, "most_kinetic_energy_of_another_atom_eV": 2.0, "fs": 164, "steps": 53, "drift_in_energy_as_percent_of_the_kick": 0.6}, {"kick_eV": 14.3, "outcome": "no damage: the crystal healed", "farthest_move_of_the_struck_atom_Å": 1.62, "most_kinetic_energy_of_another_atom_eV": 2.8, "fs": 169, "steps": 57, "drift_in_energy_as_percent_of_the_kick": 0.6}, {"kick_eV": 17.2, "outcome": "no damage: the crystal healed", "farthest_move_of_the_struck_atom_Å": 1.73, "most_kinetic_energy_of_another_atom_eV": 3.8, "fs": 151, "steps": 54, "drift_in_energy_as_percent_of_the_kick": 0.5}, {"kick_eV": 20.6, "outcome": "no damage: the crystal healed", "farthest_move_of_the_struck_atom_Å": 1.82, "most_kinetic_energy_of_another_atom_eV": 5.3, "fs": 158, "steps": 67, "drift_in_energy_as_percent_of_the_kick": 0.8}, {"kick_eV": 24.8, "outcome": "no damage: the crystal healed", "farthest_move_of_the_struck_atom_Å": 1.92, "most_kinetic_energy_of_another_atom_eV": 7.2, "fs": 183, "steps": 82, "drift_in_energy_as_percent_of_the_kick": 1.0}, {"kick_eV": 29.7, "outcome": "no damage: the crystal healed", "farthest_move_of_the_struck_atom_Å": 2.01, "most_kinetic_energy_of_another_atom_eV": 9.6, "fs": 205, "steps": 95, "drift_in_energy_as_percent_of_the_kick": 0.8}, {"kick_eV": 35.7, "outcome": "no damage: the crystal healed", "farthest_move_of_the_struck_atom_Å": 2.11, "most_kinetic_energy_of_another_atom_eV": 12.7, "fs": 230, "steps": 112, "drift_in_energy_as_percent_of_the_kick": 0.6}, {"kick_eV": 42.8, "outcome": "no damage: the crystal healed", "farthest_move_of_the_struck_atom_Å": 2.24, "most_kinetic_energy_of_another_atom_eV": 16.6, "fs": 308, "steps": 155, "drift_in_energy_as_percent_of_the_kick": 0.6}, {"kick_eV": 51.4, "outcome": "no damage: the crystal healed", "farthest_move_of_the_struck_atom_Å": 2.39, "most_kinetic_energy_of_another_atom_eV": 21.3, "fs": 322, "steps": 160, "drift_in_energy_as_percent_of_the_kick": 0.1}, {"kick_eV": 61.6, "outcome": "no damage: the crystal healed", "farthest_move_of_the_struck_atom_Å": 2.55, "most_kinetic_energy_of_another_atom_eV": 27.3, "fs": 468, "steps": 217, "drift_in_energy_as_percent_of_the_kick": 0.3}, {"kick_eV": 67.5, "outcome": "no damage: the crystal healed", "farthest_move_of_the_struck_atom_Å": 2.6, "most_kinetic_energy_of_another_atom_eV": 30.9, "fs": 599, "steps": 254, "drift_in_energy_as_percent_of_the_kick": -0.6}, {"kick_eV": 74.0, "outcome": "damage (empty sites: 1 N; atoms between sites or sharing one: 2 N)", "farthest_move_of_the_struck_atom_Å": 2.65, "most_kinetic_energy_of_another_atom_eV": 35.2, "stored_energy_eV": 8.15, "fs": 750, "steps": 317, "drift_in_energy_as_percent_of_the_kick": -0.4}], "course_of_the_weakest_damaging_kick_in_r²SCAN": {"kick_eV": 74.0, "columns": ["fs", "the struck atom's distance from its site, Å", "its kinetic energy, eV", "the cell's potential energy, eV"], "rows": [[5.51, 0.78, 65.95, 7.09], [7.94, 1.09, 58.43, 10.46], [11.37, 1.51, 48.97, 14.47], [17.04, 2.07, 21.61, 35.25], [25.77, 2.4, 3.94, 26.12], [38.92, 2.5, 2.72, 40.61], [57.84, 2.61, 1.13, 40.03], [85.84, 2.63, 0.17, 48.52], [129.03, 2.31, 0.41, 46.87], [193.81, 1.73, 1.53, 39.15], [290.8, 1.22, 0.28, 34.46], [434.26, 0.41, 0.36, 23.97], [651.34, 0.19, 0.45, 19.87]], "highest_potential_energy": {"eV": 50.12, "as_percent_of_the_kick": 68, "fs": 112.0, "the_struck_atom's_distance_from_its_site_Å": 2.48}, "most_kinetic_energy_of_another_atom": {"element": "Ga", "eV": 35.17, "fs": 25.8}, "closest_approaches_Å": {"Ga–Ga": 1.3, "Ga–N": 1.38, "N–N": 1.37}, "error_of_the_PAW_files_for_two_free_atoms_that_close_as_percent_of_the_kick": {"Ga–Ga": -5.5, "Ga–N": 0.3, "N–N": 0.0}}, "what_it_leaves_in_r²SCAN": {"kick_eV": 74.0, "the_struck_atom_ends": "on its own site, 0.0 Å from its start", "empty_sites": [{"element": "N", "from_the_struck_atom's_site_Å": 4.91}], "atoms_out_of_place": 2, "those_atoms": [{"atom": "another N (number 31)", "moved_Å": 3.75, "nearest_site": "N", "from_that_site_Å": 0.84, "from_the_nearest_empty_site_or_its_periodic_image_Å": 3.75, "shares_that_site_with_number": 70, "neighbours_Å": [["N", 1.45], ["Ga", 1.84], ["Ga", 1.85], ["Ga", 2.26]]}, {"atom": "another N (number 70)", "moved_Å": 0.65, "nearest_site": "N", "from_that_site_Å": 0.65, "from_the_nearest_empty_site_or_its_periodic_image_Å": 5.15, "shares_that_site_with_number": 31, "neighbours_Å": [["N", 1.45], ["Ga", 1.82], ["Ga", 1.82]]}], "atoms_that_took_a_like_atom's_site": 0, "stored_energy_eV": 8.15, "stored_as_percent_of_the_kick": 11}, "energies_by_method": {"about": "Single points in VASP, without spin, on the r²SCAN structures from the kick of 74.0 eV, each less the perfect cell's energy in the same method. They show how far the methods agree on the energies behind the threshold, and aren't thresholds themselves.", "potential_energy_of_its_highest_frame": {"r²SCAN": {"eV": 50.12}, "PBEsol": {"eV": 46.53, "percent_over_r²SCAN": -7.2}, "RPBE": {"eV": 47.94, "percent_over_r²SCAN": -4.4}, "HSE06": {"eV": 51.09, "percent_over_r²SCAN": 1.9}, "with_other_settings": {"r²SCAN on four k-points": {"eV": 50.42, "percent_over_r²SCAN": 0.6}}, "the_methods_agree_on_its_sign": true}, "energy_stored_in_the_relaxed_damage": {"r²SCAN": {"eV": 8.15}, "PBEsol": {"eV": 7.4, "percent_over_r²SCAN": -9.2}, "RPBE": {"eV": 7.74, "percent_over_r²SCAN": -5.0}, "HSE06": {"eV": 7.98, "percent_over_r²SCAN": -2.0}, "with_other_settings": {"r²SCAN on four k-points": {"eV": 8.28, "percent_over_r²SCAN": 1.6}}, "the_methods_agree_on_its_sign": true}, "spin": "In r²SCAN, a start from parallel moments on the atoms around the damage finds no lower state with spin."}, "projectiles_from_r²SCAN's_threshold_for_any_damage": {"about": "The least energy with which each could hand a free atom of this element 70.8 eV, in one head-on collision. These aren't a real ion's thresholds: it loses energy on its way in and pushes on several atoms at once, but in a compound can hand on more by way of another element's atom.", "ions_eV": {"H": 1260.0, "He": 345.0, "B": 152.0, "F": 105.0, "Ar": 76.4, "As": 70.9, "Xe": 78.1}, "electron_keV": 1090.0}, "doubts": ["Some of these results are doubtful; see the notes after them."], "structures": {"about": "Lengths are in Å, positions are Cartesian, and atoms are counted from 0.", "primitive_cell": {"symbols": ["Ga", "Ga", "N", "N"], "cell": [[3.1878, 0.0, 0.0], [-1.5939, 2.7608, 0.0], [0.0, 0.0, 5.1916]], "positions": [[0.0, 1.8405, 0.0001], [1.5939, 0.9203, 2.5959], [0.0, 1.8405, 1.956], [1.5939, 0.9203, 4.5518]]}, "struck_atom_of_the_primitive_cell": 0, "supercell_in_primitive_vectors": [[3, 3, -2], [-3, -3, -2], [1, 5, 0]], "struck_atom_of_the_supercell": {"number": 0, "starts_at": [-3.187, -3.683, -10.383]}, "supercell_after_the_kick_of_74.0_eV": {"symbols": ["Ga", "Ga", "N", "N", "Ga", "Ga", "N", "N", "Ga", "Ga", "N", "N", "Ga", "Ga", "N", "N", "Ga", "Ga", "N", "N", "Ga", "Ga", "N", "N", "Ga", "Ga", "N", "N", "Ga", "Ga", "N", "N", "Ga", "Ga", "N", "N", "Ga", "Ga", "N", "N", "Ga", "Ga", "N", "N", "Ga", "Ga", "N", "N", "Ga", "Ga", "N", "N", "Ga", "Ga", "N", "N", "Ga", "Ga", "N", "N", "Ga", "Ga", "N", "N", "Ga", "Ga", "N", "N", "Ga", "Ga", "N", "N", "Ga", "Ga", "N", "N", "Ga", "Ga", "N", "N", "Ga", "Ga", "N", "N", "Ga", "Ga", "N", "N", "Ga", "Ga", "N", "N", "Ga", "Ga", "N", "N", "Ga", "Ga", "N", "N", "Ga", "Ga", "N", "N", "Ga", "Ga", "N", "N", "Ga", "Ga", "N", "N", "Ga", "Ga", "N", "N", "Ga", "Ga", "N", "N", "Ga", "Ga", "N", "N", "Ga", "Ga", "N", "N", "Ga", "Ga", "N", "N", "Ga", "Ga", "N", "N", "Ga", "Ga", "N", "N", "Ga", "Ga", "N", "N", "Ga", "Ga", "N", "N", "Ga", "Ga", "N", "N", "Ga", "Ga", "N", "N", "Ga", "Ga", "N", "N", "Ga", "Ga", "N", "N", "Ga", "Ga", "N", "N", "Ga", "Ga", "N", "N", "Ga", "Ga", "N", "N", "Ga", "Ga", "N", "N", "Ga", "Ga", "N", "N", "Ga", "Ga", "N", "N", "Ga", "Ga", "N", "N"], "cell": [[4.7818, 8.2823, -10.3832], [-4.7818, -8.2823, -10.3832], [-4.7818, 13.8038, 0.0]], "positions": [[-3.18, -3.68, -10.39], [-1.6, -4.59, -7.78], [-3.19, -3.68, -8.44], [-1.61, -4.59, -5.83], [-4.79, -0.94, -10.39], [-3.2, -1.84, -7.79], [-4.77, -0.92, -8.45], [-3.19, -1.84, -5.83], [-6.38, 1.84, -10.38], [-4.79, 0.91, -7.77], [-6.37, 1.84, -8.43], [-4.77, 0.94, -5.83], [-7.98, 4.6, -10.38], [-6.38, 3.68, -7.77], [-7.97, 4.6, -8.42], [-6.37, 3.68, -5.83], [-1.59, -0.92, -15.58], [0.0, -1.81, -12.97], [-1.6, -0.91, -13.6], [-0.01, -1.81, -11.02], [-1.6, -0.89, -10.37], [0.01, -1.84, -7.78], [-1.6, -0.92, -8.43], [0.0, -1.84, -5.83], [-1.6, -0.93, -5.17], [-0.01, -1.84, -2.59], [-1.6, -0.93, -3.22], [-0.01, -1.84, -0.64], [-3.19, 1.83, -15.59], [-1.6, 0.93, -13.06], [-3.24, 1.74, -13.62], [-1.6, 4.16, -12.9], [-3.22, 1.78, -10.32], [-1.6, 0.9, -7.74], [-3.17, 1.81, -8.39], [-1.59, 0.92, -5.8], [-3.18, 1.87, -5.2], [-1.59, 0.92, -2.6], [-3.15, 1.89, -3.24], [-1.59, 0.92, -0.64], [-4.82, 4.59, -10.33], [-3.16, 3.7, -7.84], [-4.8, 4.61, -8.39], [-3.18, 3.69, -5.87], [-4.77, 4.61, -5.21], [-3.18, 3.71, -2.6], [-4.77, 4.62, -3.25], [-3.19, 3.69, -0.64], [-6.37, 7.36, -10.39], [-4.78, 6.46, -7.79], [-6.38, 7.37, -8.43], [-4.79, 6.46, -5.83], [0.01, 1.85, -15.59], [1.64, 0.87, -12.98], [0.05, 1.74, -13.62], [1.6, 0.88, -11.02], [0.04, 1.78, -10.3], [1.61, 0.9, -7.77], [-0.01, 1.81, -8.38], [1.6, 0.92, -5.82], [0.01, 1.85, -5.19], [1.6, 0.92, -2.6], [0.01, 1.84, -3.24], [1.6, 0.92, -0.64], [0.0, 1.84, -0.01], [1.6, 0.92, 2.59], [0.0, 1.84, 1.95], [1.6, 0.92, 4.55], [-1.6, 4.68, -15.71], [0.13, 3.53, -12.86], [-1.62, 5.16, -13.95], [0.11, 3.58, -10.9], [-1.6, 4.57, -10.68], [-0.03, 3.7, -7.83], [-1.59, 4.6, -8.53], [0.0, 3.68, -5.85], [-1.6, 4.6, -5.21], [0.0, 3.68, -2.6], [-1.59, 4.6, -3.25], [0.0, 3.69, -0.65], [-3.18, 7.38, -15.57], [-1.6, 6.72, -13.01], [-3.26, 7.51, -13.63], [-1.6, 6.51, -11.07], [-3.19, 7.37, -10.38], [-1.6, 6.41, -7.83], [-3.19, 7.37, -8.43], [-1.6, 6.44, -5.86], [-3.19, 7.36, -5.2], [-1.61, 6.43, -2.6], [-3.19, 7.37, -3.24], [-1.61, 6.44, -0.65], [-4.78, 10.13, -15.57], [-3.21, 9.29, -12.97], [-4.81, 10.17, -13.61], [-3.2, 9.24, -11.01], [-4.79, 10.13, -10.37], [-3.18, 9.2, -7.79], [-4.79, 10.13, -8.42], [-3.19, 9.21, -5.83], [-4.79, 10.12, -5.19], [-3.19, 9.2, -2.6], [-4.78, 10.13, -3.24], [-3.18, 9.2, -0.65], [1.57, 4.6, -15.56], [3.2, 3.69, -12.97], [1.58, 4.59, -13.6], [3.21, 3.68, -11.02], [1.63, 4.6, -10.33], [3.2, 3.68, -7.77], [1.61, 4.6, -8.39], [3.19, 3.68, -5.82], [1.59, 4.59, -5.2], [3.19, 3.68, -2.6], [1.59, 4.6, -3.24], [3.19, 3.69, -0.64], [0.0, 7.38, -15.57], [1.56, 6.44, -12.98], [0.07, 7.5, -13.63], [1.58, 6.42, -11.02], [0.0, 7.37, -10.38], [1.6, 6.45, -7.78], [0.0, 7.36, -8.43], [1.59, 6.44, -5.82], [-0.01, 7.35, -5.2], [1.58, 6.43, -2.61], [-0.02, 7.32, -3.25], [1.6, 6.46, -0.65], [-1.59, 10.13, -15.57], [0.04, 9.28, -12.97], [-1.59, 10.15, -13.62], [0.01, 9.22, -11.02], [-1.59, 10.12, -10.38], [0.0, 9.19, -7.79], [-1.59, 10.12, -8.42], [0.0, 9.19, -5.83], [-1.59, 10.12, -5.19], [-0.04, 9.14, -2.6], [-1.6, 10.12, -3.23], [0.0, 9.17, -0.64], [-3.18, 12.88, -15.58], [-1.57, 11.97, -12.99], [-3.17, 12.86, -13.62], [-1.58, 11.96, -11.03], [-3.17, 12.86, -10.37], [-1.58, 11.96, -7.77], [-3.18, 12.87, -8.42], [-1.58, 11.97, -5.82], [-3.18, 12.88, -5.19], [-1.61, 11.96, -2.59], [-3.19, 12.88, -3.23], [-1.62, 11.96, -0.63], [3.18, 7.36, -10.38], [4.78, 6.44, -7.78], [3.19, 7.36, -8.43], [4.78, 6.45, -5.83], [1.6, 10.12, -10.38], [3.19, 9.2, -7.79], [1.6, 10.11, -8.43], [3.19, 9.2, -5.83], [0.0, 12.89, -10.39], [1.59, 11.96, -7.8], [0.0, 12.89, -8.43], [1.6, 11.94, -5.86], [0.04, 12.88, -5.17], [1.45, 11.81, -2.47], [0.01, 12.87, -3.21], [1.49, 11.86, -0.52], [-1.6, 15.65, -15.58], [0.0, 14.73, -12.99], [-1.59, 15.65, -13.62], [-0.01, 14.72, -11.03], [-1.59, 15.65, -10.38], [0.0, 14.72, -7.78], [-1.6, 15.64, -8.42], [0.01, 14.72, -5.82], [-1.58, 15.64, -5.18], [0.03, 14.73, -2.59], [-1.59, 15.64, -3.23], [0.01, 14.71, -0.63], [3.19, 12.88, -10.39], [4.78, 11.96, -7.8], [3.19, 12.89, -8.43], [4.78, 11.95, -5.86], [1.58, 15.65, -10.4], [3.17, 14.76, -7.83], [1.57, 15.66, -8.45], [3.19, 14.82, -5.92], [0.01, 18.41, -10.38], [1.59, 17.49, -7.78], [0.0, 18.41, -8.42], [1.59, 17.51, -5.84]]}}, "notes_on_the_results": {"doubts": ["At 67.5 eV a Ga–Ga distance fell to 1.34 Å, where these PAW files put two free atoms' energy 2.9 eV (4% of the kick) under that with all electrons.", "At 74.0 eV a Ga–Ga distance fell to 1.30 Å, where these PAW files put two free atoms' energy 4.1 eV (5% of the kick) under that with all electrons."]}, "run_times": ["r²SCAN relaxation of the crystal's own cell in VASP (4 atoms): 282 s on 16 vCPUs (AMD EPYC).", "r²SCAN relaxation in VASP (192 atoms): 1,568 s on 32 vCPUs (AMD EPYC).", "a leg of a r²SCAN trajectory in VASP, 32 runs (192 atoms): 481 to 7,597 s each on 32 vCPUs (AMD EPYC, Intel Xeon).", "r²SCAN relaxation after a trajectory, in VASP (192 atoms): 1,282 s on 32 vCPUs (Intel Xeon).", "single points in VASP (r²SCAN, PBEsol, RPBE), 3 runs (192 atoms): 431 to 867 s each on 32 vCPUs (AMD EPYC, Intel Xeon).", "single point in VASP (r²SCAN), 4 runs (192 atoms): 596 to 2,953 s each on 32 vCPUs (AMD EPYC).", "single points in VASP (r²SCAN, HSE06), 3 runs (192 atoms): 4,206 to 6,447 s each on 32 vCPUs (AMD EPYC).", "r²SCAN single point in VASP, with Bader's charges by critic2 (192 atoms): 369 s on 32 vCPUs (AMD EPYC)."]}